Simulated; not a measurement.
{"formula": "LaWN3", "space_group": "Pmc2_1", "property": "relaxed structure and formation energy", "method": {"name": "r²SCAN", "program": "our DFT code", "known_error": "On compounds other than oxides and halides in our tests, it missed measured formation enthalpies by 0.06 eV per atom and volumes by 1.6% on average. Its competing phases and elements may have used any of our builds. Put on one zero, their energies agreed within 0.13 meV per atom in nine of ten, but about one magnetic run in fifty ended in another state."}, "notes": ["A learned potential took the relaxation's first steps, and DFT finished it. No distortion of lower symmetry was looked for, except any that an order of spins or orbitals brings, so the crystal may be unstable against one.", "The values with spin–orbit coupling rest on a further run, with no atom moved. All the others leave it out. In our tests on six compounds, our DFT code and VASP differed by 0.01 eV per atom on average in the coupling's effect on the formation energy.", "The hull is built from a list of measured and predicted phases of these elements, in the same method. Most of those were relaxed by a learned potential and then loosely by DFT, which in a few left the potential's cell as it was.", "In our tests the cohesive energies of 22 transition metals missed by 0.4 eV per atom on average, and a compound carries its elements' errors in proportion.", "A label such as N1 counts that element's sites, in the structure's order.", "The formation energy is relative to double hcp La, bcc W and N₂ molecules."], "caution": "Some of these results are doubtful; see the notes after them.", "structure": {"cell": {"a": 3.955, "b": 5.683, "c": 5.81}, "sites": [["La", "2a", 0, 0.2394, 0], ["W", "2b", 0.5, 0.2581, 0.4957], ["N", "2a", 0, 0.252, 0.4343], ["N", "2b", 0.5, 0.0357, 0.728], ["N", "2b", 0.5, 0.4647, 0.1617]], "relaxed_in": "r²SCAN", "before_relaxation": {"source": "a calculated one from the Alexandria database", "space_group": "Pmc2_1", "cell": {"a": 3.99, "b": 5.699, "c": 5.826}, "sites": [["La", "2a", 0, 0.2384, 0], ["W", "2b", 0.5, 0.2588, 0.4925], ["N", "2a", 0, 0.2528, 0.4334], ["N", "2b", 0.5, 0.0409, 0.7331], ["N", "2b", 0.5, 0.4572, 0.1541]]}}, "values": {"formation_energy_eV_per_atom": -1.208, "energy_above_hull_meV_per_atom": 12, "cohesive_energy_eV_per_atom": 6.46, "band_gap_eV": 0.65, "gap_is_direct": false, "least_direct_gap_eV": 1.35, "density_g_per_cm3": 9.28, "volume_Å3_per_atom": 13.06, "magnetic_order": "none", "formation_energy_with_spin_orbit_eV_per_atom": -1.197, "band_gap_with_spin_orbit_eV": 0.65, "least_direct_gap_with_spin_orbit_eV": 1.33, "dimensions_of_bonding": 3, "is_polar": true, "nearest_neighbours_Å": {"W–N": 1.85, "La–N": 2.52}, "neighbours": {"La": "12 N at 2.52 to 3.29 Å, 8 W at 3.45 to 3.54 Å and 4 La (2 at 3.96 and 2 at 3.98 Å) [LaN₁₂ cuboctahedron]", "W": "6 N (4 at 1.85 to 2.01 and 2 at 2.27 to 2.28 Å) and 8 La at 3.45 to 3.54 Å [WN₆ octahedron, uneven bonds, angles 78 to 102°]", "N1": "2 W at 2.01 Å (159° apart) and 4 La (3 at 2.52 to 2.92 and 1 at 3.29 Å)", "N2": "2 W at 1.85 and 2.28 Å (176° apart) and 4 La (2 at 2.78 and 2 at 2.85 Å)", "N3": "2 W at 1.85 and 2.27 Å (153° apart) and 4 La (2 at 2.54 and 2 at 3.26 Å)"}, "shortest_distances_of_other_pairs_Å": {"W–W": 3.96}, "lowest_mixture_of_other_formulas": [{"formula": "La2WN4", "space_group": "Fddd", "share_of_atoms": 0.7, "formation_energy_eV_per_atom": -1.408, "structure_is_by_analogy": true}, {"formula": "W2N3", "space_group": "Cm", "share_of_atoms": 0.25, "formation_energy_eV_per_atom": -0.562, "structure_is_from": "the Materials Project"}, {"formula": "N2", "space_group": "Pa-3", "share_of_atoms": 0.05, "formation_energy_eV_per_atom": -0.016, "structure_is_from": "the Materials Project"}], "energy_above_that_mixture_meV_per_atom": -81}, "measured": ["Measured on LaWN3 (R3c): band gap 1.2 eV (powder).", "Measured on LaWN3 (R3c): smallest direct gap 2.2 eV (powder)."], "notes_on_the_results": {"notes": ["With a gap as narrow as this crystal's, r²SCAN can put the wrong valley lowest, as it does in Ge.", "Through its 12 N, La shares faces with 6 La and 8 W, and corners with 12 La. Through its 6 N, W shares faces with 8 La, and corners with 6 W (W–N–W 153 to 176°).", "The crystal lies 12 meV per atom above another structure of this formula, one from the Materials Project in space group R3c. That structure has a formation energy of −1.220 eV per atom and 13.0 Å³ per atom, and is listed with 10 atoms in its primitive cell. On its own mesh of k-points, that structure's gap is 1.5 eV in r²SCAN.", "No moments survive from a start with parallel spins.", "The band gap is indirect, from the zone-boundary point k = (0.5, 0, 0) to Γ. The least direct gap lies at a point near k = (0, 0.09, 0). Here k is in the reciprocal axes of the conventional cell.", "At its size, the gap in r²SCAN is typically 20 to 40% too narrow, by our tests, and can be under half the real one."]}, "run_times": {"relaxation_and_ground_state": ["The learned potential PET-MAD, first guess at the structure, which DFT may not use (10 atoms): 13 s on 4 vCPUs (Intel Xeon).", "Our DFT code, r²SCAN single point, 4 runs (10 atoms): from 9 s (90 k-points) to 19 s (280 k-points) on 4 vCPUs, summing to 59 s.", "Our DFT code, r²SCAN relaxation (10 atoms, 144 k-points, 8 steps): 23 s on 4 vCPUs (AMD EPYC).", "Our DFT code, r²SCAN single point with band energies (10 atoms, 160 k-points, bands at 177 k-points): 9 s on 16 vCPUs (AMD EPYC).", "Our DFT code, r²SCAN single point with band energies, 2 runs (10 atoms, 160 k-points): 11 s (bands at 15 k-points) and 13 s (bands at 7 k-points) on 4 vCPUs.", "Our DFT code, r²SCAN+SOC single point with band energies (10 atoms, 90 k-points, bands at 14 k-points): 8 s on 16 vCPUs (AMD EPYC).", "Together these used 12 vCPU-minutes."]}}